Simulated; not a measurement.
{"formula": "Ba2MgGa3Al4", "space_group": "P-4m2", "property": "surface energy and work function", "of": {"face": "(1 0 0)", "terminations": ["BaGa2Al2, with BaMgGaAl2 at 2.27 Å beneath it as cut", "BaMgGaAl2, with BaGa2Al2 at 2.27 Å beneath it as cut"]}, "method": {"name": "r²SCAN on a slab", "program": "dft", "known_error": "In our r²SCAN tests, work functions were 0.2 eV too low on average and up to 0.7 (37 faces of 16 crystals), and five elements' mean surface energies within 21% of measurement; compounds' are untested."}, "notes": ["The surface stress is rough: in our test on one face of a metal, it went from 0.8 to 1.9 N/m with the mesh and the thickness.", "The cut breaks 11.6 Ba–Al (3.49 to 3.57 Å), 9.7 Ba–Ga (3.47 to 3.71 Å), 5.8 Ga–Al (2.70 to 2.76 Å), 3.9 Al–Al (3.22 Å), 3.9 Mg–Ga (3.22 Å), 1.9 Ba–Mg (3.71 Å) and 1.9 Mg–Al (2.76 Å) bonds per nm², for the two new faces together.", "The slab's two sides differ, so its energy and stress are their means, and any pair of numbers is in the order of the terminations.", "The slab is bare and stoichiometric. A learned potential (PET-OMat) chose its cut and starting positions, from which r²SCAN relaxed it, with its middle held. A reconstruction may have been missed, and no other thickness was tried."], "structure": {"cell": {"a": 4.547, "c": 11.352}, "sites": [["Ba", "2g", 0, 0.5, 0.258], ["Mg", "1a", 0, 0, 0], ["Ga", "1b", 0.5, 0.5, 0], ["Ga", "2g", 0, 0.5, 0.6277], ["Al", "1c", 0.5, 0.5, 0.5], ["Al", "1d", 0, 0, 0.5], ["Al", "2g", 0, 0.5, 0.8614]], "relaxed_in": "r²SCAN", "starting_structure": "a calculated one from the Alexandria database", "slab": {"atoms": 30, "thickness_A": 13.6, "surface_cell": {"a": 4.55, "b": 11.35, "gamma": 90.0}}}, "values": {"mean_surface_energy_J_per_m2": 0.82, "work_function_eV": [3.45, 3.41], "mean_tensile_surface_stress_averaged_over_directions_N_per_m": 1.2, "outer_atoms_move_out_from_slab_middle_A": [{"Ba": 0.18, "Ga": {"least": -0.16, "greatest": 0.01}, "Al": {"least": -0.1, "greatest": 0.14}}, {"Ba": 0.14, "Mg": 0.26, "Ga": -0.09, "Al": {"least": -0.17, "greatest": 0.09}}]}, "ground_state": {"method": "r²SCAN", "program": "dft", "energy_above_hull_meV_per_atom": 36, "magnetic_order": "none"}, "run_times": {"this_property": ["The learned potential PET-OMat, first guess at the structure, which DFT may not use (10 atoms): 7 s on 4 vCPUs (AMD EPYC).", "The learned potential PET-OMat, screening and relaxations of candidate slabs, 3 runs (at most 112 atoms): from 31 s (1 face) to 5.6 min (13 faces) on 16 vCPUs (AMD EPYC), summing to 6.6 min.", "r²SCAN relaxation in a fixed cell, 4 runs (cell with vacuum): from 12 s (10 atoms, 64 k-points, 4 steps) to 37 s (40 atoms, 18 k-points, 6 steps) on 16 vCPUs, summing to 1.8 min.", "r²SCAN single point, 7 runs: from 9 s (10 atoms, 900 k-points) to 91 s (30 atoms, 60 k-points, cell with vacuum) on 16 vCPUs, summing to 5.6 min.", "r²SCAN single point (10 atoms, 144 k-points, cell with vacuum): 58 s on 4 vCPUs (Intel Xeon).", "Together these used 3.8 vCPU-hours.", "These runs were for 4 cuts of its faces together."]}}